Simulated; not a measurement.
{"formula": "FeCoSi2", "space_group": "P2_1", "property": "plasma frequency and Fermi velocity", "method": {"name": "r²SCAN", "program": "The DFT code and BoltzTraP2 26.3.1", "known_error": "In our tests on 28 metals, its plasma frequencies missed the measured ones by 13% in the median and were mostly too high, most of all in the magnets Fe and FeSn, at 1.7 and 2.6 times the measured."}, "notes": ["BoltzTraP2 interpolated the bands from 1688 irreducible k-points. The sums over the Fermi surface are at 300 K, without spin–orbit coupling. The plasma frequency is Drude's, unscreened. All electrons are taken to have one mean free path λ, which isn't calculated. Correlations that make electrons heavier are left out.", "These are the figures of the magnetic order that is given, and can change much with that order.", "The remaining notes are on the crystal's structure and ground state.", "r²SCAN can give a metal moments that are too large, or that the real one lacks, and can choose the wrong order."], "caution": "Some of these results are doubtful; see the notes after them.", "values": {"plasma_frequency_eV": 1.0, "rms_fermi_velocity_1e5_m_per_s": 1.68, "resistivity_times_mean_free_path_1e-16_ohm_m2": 102, "lowest_plasma_frequency_eV": 0.85, "highest_plasma_frequency_eV": 1.1, "resistivity_times_mean_free_path_along_best_axis_1e-16_ohm_m2": 70.1, "resistivity_times_mean_free_path_along_worst_axis_1e-16_ohm_m2": 140, "spin_polarisation_of_current_percent": 56}, "structure": {"cell": {"a": 4.407, "b": 4.405, "c": 4.409, "beta": 90.22}, "sites": [["Fe", "2a", 0.1415, 0, 0.3872], ["Co", "2a", 0.3626, 0.2793, 0.8924], ["Si", "2a", 0.1563, 0.7995, 0.9045], ["Si", "2a", 0.3416, 0.4836, 0.4113]], "relaxed_in": "r²SCAN", "starting_structure": "a calculated one from the Materials Project"}, "ground_state": {"method": "r²SCAN", "program": "dft", "energy_above_hull_meV_per_atom": 0, "magnetic_order": "ferromagnetic"}, "notes_on_the_results": {"notes": ["The plasma frequency is 1.10 eV along b, 1.03 at 43° from the normal to the ab plane and 0.85 at 43° from a, with a root mean square of 1.00.", "The resistivity times λ is 70.1 × 10⁻¹⁶ Ω m² along b, 123 at 21° from the normal to the ab plane and 140 at 21° from a, with a harmonic mean of 102.", "The mean plasma frequency is 0.88 eV for the majority spin and 0.47 eV for the minority spin, which add in squares. In these sums the two spins have 0.04 and 0.11 states per eV and atom, with root-mean-square velocities of 2.97 and 0.91 × 10⁵ m/s. With one relaxation time, the current's spin polarisation is 56%, in favour of the majority spin.", "In this method it has few carriers, whose number rests on a slight overlap of the bands, so these figures are only rough."]}, "run_times": {"this_property": ["r²SCAN single point with band energies, 6 runs (8 atoms, 1,008 k-points, spin-polarised): from 70 s (bands at 320 k-points) to 91 s (bands at 844 k-points) on 16 vCPUs (AMD EPYC), summing to 8.0 min.", "BoltzTraP2, band interpolation and Boltzmann transport, 3 runs (8 atoms, 8 bands): from 4 s (257 irreducible k-points) to 12 s (1,688 irreducible k-points) on 4 vCPUs (Intel Xeon), summing to 21 s.", "Together these used 2.2 vCPU-hours."]}}